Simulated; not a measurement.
{"formula": "InHfNbO6", "space_group": "P-31c", "property": "orbital make-up of the electronic states", "method": {"name": "r²SCAN, with Löwdin's projections of the states", "program": "our DFT code", "known_error": "In our tests on 61 crystals, our DFT code and VASP agreed within 0.05 eV on a centre and 1 point on a share nine times in ten, but another choice of orbitals often changes a share by 10 to 60% of itself, and typically moves a centre by 0.1 eV, or by 0.3 for an early metal's d and 0.7 for a metal's p."}, "notes": ["Our DFT code projects the states on free atoms' orbitals, made orthogonal by Löwdin's method, and our own script averages over energy, so counts and shares are approximate.", "A shell's centre is the mean energy of the middle 80% of its filled states, over all its element's atoms, and its marks are the means around their 10% and 90% points. Its count includes its share of the bonds, so a formally empty shell has one too.", "What a shell has below the lowest energy that is counted, as in the 2s bands of N, O and F, is left out, so its count can be short.", "Energies are from the valence-band top, and states are counted down to −12 eV, or −17 for In 5s. A shell may have gaps between its marks, so its centre is a mean and needn't be a level. Weight in a distant band can pull a mark far out, and the centre too.", "The shares of the highest filled and the lowest empty state are means over any states that are degenerate with them. Those within 0.3 eV can differ, since a flatter band nearby can outweigh that state.", "The rest of the states lies in shells that aren't named, such as most elements' outer s, or in no orbital, as between the atoms. Most metals' empty p shells aren't projected on, so their neighbours' counts and shares take in part of that weight.", "These states are calculated without spin–orbit coupling, which would split Hf 5d and In 5p.", "The remaining notes are on the crystal's structure and ground state.", "In a wide-gap oxide of Ti, V, Nb, Ta, Mo or W, the gap in r²SCAN is typically 0 to 15% below the measured edge of absorption, by our tests."], "structure": {"cell": {"a": 5.307, "c": 9.1}, "sites": [["In", "2b", 0, 0, 0], ["Hf", "2c", "1/3", "2/3", 0.25], ["Nb", "2d", "2/3", "1/3", 0.25], ["O", "12i", 0.0124, 0.3535, 0.6331]], "relaxed_in": "r²SCAN", "starting_structure": "a calculated one from the Alexandria database"}, "values": {"filled_shells": {"In 5s": {"electrons_per_atom": 0.5, "centre_eV": -4.95, "lower_mark_eV": -6.1, "upper_mark_eV": -2.5}, "In 5p": {"electrons_per_atom": 0.7, "centre_eV": -3.44, "lower_mark_eV": -4.5, "upper_mark_eV": -1.4}, "Hf 5d": {"electrons_per_atom": 1.7, "centre_eV": -2.97, "lower_mark_eV": -4.6, "upper_mark_eV": -1.2}, "Nb 4d": {"electrons_per_atom": 2.5, "centre_eV": -3.48, "lower_mark_eV": -4.8, "upper_mark_eV": -1.7}, "O 2p": {"electrons_per_atom": 4.9, "centre_eV": -2.07, "lower_mark_eV": -4.3, "upper_mark_eV": -0.4}}, "shares_within_0.3_eV_of_the_valence_band_top_percent": {"O 2p": 96, "Hf 5d": 1, "Nb 4d": 1, "the rest": 2}, "shares_within_0.3_eV_of_the_conduction_band_bottom_percent": {"Nb 4d": 48, "In 5s": 23, "O 2p": 15, "Hf 5d": 6, "In 5p": 3, "the rest": 5}, "shares_of_the_highest_filled_state_percent": {"O 2p": 98, "the rest": 2}, "shares_of_the_lowest_empty_state_percent": {"Nb 4d": 45, "In 5s": 27, "O 2p": 13, "Hf 5d": 5, "In 5p": 4, "the rest": 5}}, "ground_state": {"method": "r²SCAN", "program": "our DFT code", "energy_above_hull_meV_per_atom": 101, "magnetic_order": "none"}, "run_times": {"this_property": ["Our DFT code, r²SCAN single point with density of states (18 atoms, 108 k-points, 864-point k-mesh for the density of states): 20 s on 16 vCPUs (AMD EPYC)."]}}